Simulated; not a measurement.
{"formula": "PdO2", "space_group": "Pnnm", "property": "elastic stiffness", "method": {"name": "r²SCAN, from the stresses under strains of about 1% with the atoms relaxed, at 0 K", "program": "dft", "known_error": "In our tests of r²SCAN on semiconductors and insulators without moments, the bulk modulus was typically 6% from the measured one (167 crystals), and the shear modulus 4%, mostly too high (57)."}, "notes": ["The constants are the independent ones, in Voigt's notation, with x along a and y in the plane of a and b.", "The first three moduli are a polycrystal's, as Hill's means of Reuss's and Voigt's bounds, and they give the sound speeds and the Debye temperature. The hydrostatic bulk modulus is a single crystal's, in the limit of zero pressure. The minimum conductivity is Cahill's estimate of what vibrations alone would carry in the same solid fully disordered, at high temperature, and isn't the crystal's.", "An elastically stable crystal can still have unstable vibrations."], "caution": "The crystal's structure or ground state is in some doubt; see the notes after the results.", "values": {"bulk_modulus_GPa": 208, "shear_modulus_GPa": 92.9, "young_modulus_GPa": 243, "poisson_ratio": 0.31, "elastically_stable": true, "elastic_constants_GPa": {"C11": 252, "C12": 187, "C13": 146, "C22": 290, "C23": 141, "C33": 401, "C44": 73.0, "C55": 114, "C66": 177}, "density_g_per_cm3": 7.33, "hydrostatic_bulk_modulus_GPa": 207, "bulk_modulus_bounds_GPa": [207, 210], "shear_modulus_bounds_GPa": [81.8, 104], "universal_anisotropy_index": 1.4, "bulk_over_shear_modulus": 2.24, "young_moduli_along_x_y_z_GPa": [123, 148, 309], "linear_compressibilities_along_x_y_z_per_TPa": [2.2, 1.46, 1.18], "longitudinal_sound_speed_km_per_s": 6.73, "transverse_sound_speed_km_per_s": 3.56, "mean_sound_speed_km_per_s": 3.98, "debye_temperature_K": 542, "minimum_lattice_thermal_conductivity_W_per_m_K": 1.6}, "measured": ["Measured on PdO2 (rutile, P42/mnm): density 7.44 g/cm³ (powder, pycnometric)."], "structure": {"cell": {"a": 4.499, "b": 4.507, "c": 3.092}, "sites": [["Pd", "2a", 0, 0, 0], ["O", "4g", 0.3599, 0.2576, 0]], "relaxed_in": "r²SCAN", "starting_structure": "a calculated one from the Open Quantum Materials Database"}, "ground_state": {"method": "r²SCAN", "program": "dft", "energy_above_hull_meV_per_atom": 0, "magnetic_order": "none"}, "notes_on_the_results": {"notes": ["The remaining notes are on the crystal's structure and ground state.", "In r²SCAN, a gap as narrow as this crystal's is often half the real one, or less."]}, "run_times": {"this_property": ["r²SCAN relaxation in a fixed cell for the elastic constants, 7 runs (6 atoms, 784 k-points): from 5 s (1 step) to 12 s (4 steps) on 16 vCPUs (AMD EPYC), summing to 68 s."]}}